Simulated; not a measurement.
{"formula": "Ag(O2)2F", "space_group": "C2/m", "property": "refractive index and optical absorption", "method": {"name": "r²SCAN+rVV10 by independent particles, moved to HSE06's gap, without excitons, local fields, phonons or spin–orbit coupling", "program": "dft", "known_error": "We have no test on magnets, and in our tests on 54 other crystals with direct gaps over 1.2 eV, it missed the refractive index measured below the gap by 3% on average."}, "notes": ["Local fields, which are strong in an O–O pair, would lower the index most along its bond, and can halve the birefringence.", "The onsets share the error of HSE06's gap. We have no test on such magnets, and in our tests on 44 magnetic insulators of 3d metals HSE06 missed the measured gap by 0.7 eV on average.", "Coordinates of k are in the reciprocal axes of the conventional cell.", "The remaining notes are on the crystal's structure and ground state.", "Where the moments lie on non-metals, the gap in r²SCAN+rVV10 can be far narrower than a hybrid functional's.", "r²SCAN+rVV10 can choose the wrong magnetic order, or give one to a crystal that really has none."], "caution": "Some of these results are doubtful; see the notes after them.", "values": {"refractive_index_at_long_wavelengths": 1.89, "electronic_permittivity": 3.57, "refractive_index_at_589_nm": 2.11, "refractive_index_at_589_nm_by_polarisation": {"at 33° from a": 1.95, "along b": 2.02, "at 48° from c": 2.33}, "birefringence_at_long_wavelengths": 0.293, "birefringence_at_589_nm": 0.382, "abbe_number": null, "onset_of_direct_absorption_at_1_per_μm_eV": 2.49, "onset_above_band_gap_eV": 0.0, "onset_of_direct_absorption_at_10_per_μm_eV": 2.64, "direct_absorption_at_589_nm_per_μm": 0, "efficiency_of_an_ideal_solar_cell_0.5_μm_thick_by_direct_absorption_percent": 12.8}, "structure": {"cell": {"a": 4.911, "b": 8.453, "c": 4.125, "beta": 104.34}, "sites": [["Ag", "2a", 0, 0, 0], ["O", "8j", 0.027, 0.3312, 0.6513], ["F", "2c", 0, 0, 0.5]], "relaxed_in": "r²SCAN+rVV10", "starting_structure": "a calculated one from the Alexandria database"}, "ground_state": {"method": "r²SCAN+rVV10", "program": "dft", "energy_above_hull_meV_per_atom": 67, "magnetic_order": "antiferromagnetic"}, "notes_on_the_results": {"notes": ["Every transition is moved up by 1.33 eV, which makes the least direct gap 2.49 eV, as in HSE06. That is also its band gap.", "The transition across r²SCAN+rVV10's least direct gap, at a point near k = (0.66, 0, −0.5), is weak: its Kane energy 2|p|²/m is 0.46 eV, as a mean over polarisations. No transition at that point up to 3.0 eV higher has a mean Kane energy of 1 eV.", "Some polarisation reaches 1 per μm at 2.49 eV, and at 2.77 eV all of them do, a spread of 0.28 eV. The first polarisation lies at 25° from a and the last at 13° from c, 88° apart.", "Up to 9 eV, the mean ε₂, smoothed by 0.1 eV, has peaks of 4.9 at 3.2 eV, 3.5 at 4.3 eV, 2.2 at 5.1 eV and 1.0 at 7.1 eV.", "The mean index rises by 0.4571 from 656 to 486 nm, for an Abbe number of 2.4, which doesn't count, since the crystal absorbs at or near those wavelengths.", "Sunlight (AM1.5G) offers 6.4 mA/cm² above the band gap of 2.49 eV, of which a film 500 nm thick on a mirror, with no reflection at its front, absorbs 6.3. With only the radiative loss of a perfect absorber with that gap, a film's efficiency would be 12.8%. That is as uncertain as the absorption near the edge.", "The shift exceeds the gap that it corrects, so the strength of the absorption near the edge is uncertain. Where that absorption is strong, the index is uncertain too, even at long wavelengths. In a magnet one shift for all transitions is crude, and those within an ion's own shell, which colour many such crystals, are missing. Local fields would lower the index and the absorption most for light polarised perpendicular to its chains.", "The remaining notes are on the crystal's structure and ground state.", "The crystal's relaxation began in space group P-1 with 6 atoms in the primitive cell, and ended within 0.03 Å of the higher symmetry of space group C2/m."]}, "run_times": {"this_property": ["HSE06 single point with band energies (6 atoms, 100 k-points, bands at 7 k-points, spin-polarised): 23 s on 16 vCPUs (AMD EPYC).", "r²SCAN+rVV10 single point with independent-particle optics (6 atoms, 512 k-points, 44 bands, k·p interpolation between the k-points, spin-polarised): 29 s on 16 vCPUs (AMD EPYC).", "r²SCAN+rVV10 single point with independent-particle optics (6 atoms, 512 k-points, 1 k-point for the optics, 9 empty bands, spin-polarised): 38 s on 16 vCPUs (AMD EPYC).", "Together these used 24 vCPU-minutes."]}}